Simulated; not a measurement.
{"material": "amorphous SiO₂/largely crystalline HfO₂ with an oxide layer of 75% Zr and 25% Sc", "family": "dipole layers between amorphous silica and largely crystalline hafnia", "design": {"dopant": "Zr", "codopant": "Sc", "share": 25}, "added_cations_1e14_per_cm2": {"Sc": 1.81, "Zr": 5.44}, "method": "Learned potentials made this structure. NEP89 quenched the two films, and PET-MAD relaxed them, and then, with every mass set to 25 u, melted the middle of the stack at 5000 K, held it at 3200 K for 4.5 ps, cooled it to 1400 K in 9 ps and then to 100 K, and relaxed it. r²SCAN at 500 eV (PAW, Γ point, dipole correction) then relaxed it for up to 12 steps, towards 0.12 eV/Å. Atoms tagged 0 stayed where the potentials put them, and those tagged 2 moved as one body. The undoped stacks' and crystalline oxides' values were calculated beforehand in the DFT code, with the same PAW files. A threshold shift is the vacuum step of a blank, which is the same stack with a layer of HfO₂, less this stack's.", "check_against_measurements": "This method missed its check: for six elements, differences between mean shifts were 0.32 V off, where 0.25 was allowed and predicting no change gives 0.44. That supports a large change's direction, and not its size. The other quantities are unchecked. Measured with Sc alone, in other stacks: −0.05 V for a whole film of its oxide, with fixed charge taken out (Adachi et al., ECS Transactions 11(4), 157, 2007). No measured shift was compared for Zr.", "limits": "There is no silicon channel, gate metal or fixed charge, and the layer was put at the interface by hand. The potentials have no explicit long-range electrostatics. PET-MAD's energies favour large dipoles more than r²SCAN's do, so it probably exaggerates differences between layers. The slab's free faces can set its gap. The melt's height is fixed by an assumed volume for each oxide, which the added thickness mostly repeats.", "note": "This is one small glass. Its step scatters from glass to glass by 0.6 to 1.2 V, depending on the layer, so only the mean of many is a prediction. A state's shares are as the DFT code divides it among the atoms, and another division would give other shares.", "zero_of_the_shifts": "The blank only adds HfO₂ to HfO₂, which should shift nothing, yet its vacuum step lies 0.26 ± 0.05 V from that of the stack with no layer, for an unknown cause. So the zero of these shifts is unsure by about that much, and those from the blank were mostly more negative than the measured ones. This layer's mean shift is negative from the blank and positive from the stack with no layer, so the calculation doesn't show which way it moves a threshold.", "threshold_shift_of_all_cells_V": {"mean": -0.095, "standard_error": 0.066, "cells": 127, "mean_from_the_stack_with_no_layer": 0.167}, "r2SCAN": {"vacuum_step_hafnia_less_silica_eV": -1.066, "slab_gap_eV": 3.915, "highest_filled_state_shares": {"Si": 0.01, "O": 0.94, "Hf": 0.0, "Sc": 0.04, "Zr": 0.01}, "lowest_empty_state_shares": {"Si": 0.0, "O": 0.38, "Hf": 0.19, "Sc": 0.02, "Zr": 0.41}, "threshold_shift_V": 0.669, "largest_force_left_eV_per_angstrom": 0.116, "dopants": {"Sc": {"effective_coordination_number": 4.23, "oxygen_bond_angstrom": 2.045, "share_of_its_oxygens_on_Si": 0.2, "share_of_its_oxygens_on_Hf": 0.7}, "Zr": {"effective_coordination_number": 5.35, "oxygen_bond_angstrom": 2.097, "share_of_its_oxygens_on_Si": 0.32, "share_of_its_oxygens_on_Hf": 0.64}}, "Si_O_Si_bridges": 42, "oxygens_on_one_Si": 12, "O_O_bonds": 0}, "structure_from_the_learned_potentials": {"cell_angstrom": [10.5, 10.5, 30.0], "elements": "Si O O Si Si Si Si O O Si Si O Si O O O O O O Si O O Si O O O O Si O Si O Si O O O O O O Si O O O Si O Si O Si Si O Si O Si Si O O Si O O O O O O O Si O Si O O O O O O O O O O Hf O O O O O O Hf Hf O Hf Hf Hf Hf O Hf O O Hf Hf Hf O O O O O O Hf Hf O O O O O O O Hf O O Hf O O O O O Hf O Hf O O O O O O O Hf O Hf O Hf Hf O O O Hf O Hf Hf Sc O O O O Zr O Zr Zr O O O Zr O O O O O Sc Zr O Zr O", "tags": "11100111110010101000110110011010100010101011100001110010100110110111010111121121121111111211121121112122112111212211122121112212122112112111221111111111111111111111111", "positions_angstrom": [[9.347, 10.064, 14.014], [6.553, 3.975, 16.6], [3.78, 8.706, 12.174], [3.596, 3.694, 6.671], [5.059, 10.08, 8.49], [6.96, 0.381, 15.623], [3.548, 5.823, 11.147], [5.916, 5.299, 13.308], [6.911, 9.336, 15.932], [2.26, 9.167, 12.486], [6.963, 6.134, 8.258], [6.933, 4.547, 8.548], [10.089, 9.581, 11.11], [4.485, 0.013, 5.28], [9.644, 10.41, 12.46], [4.47, 0.942, 7.794], [2.413, 0.272, 12.469], [0.477, 1.61, 7.938], [4.698, 9.013, 7.343], [1.615, 8.083, 7.129], [1.732, 2.622, 12.574], [10.237, 5.836, 9.395], [4.222, 6.594, 6.624], [9.539, 3.304, 13.331], [7.756, 3.606, 10.898], [10.227, 4.294, 7.28], [6.672, 10.283, 8.657], [4.861, 8.439, 11.03], [4.415, 1.937, 12.763], [5.058, 1.201, 6.277], [8.443, 5.144, 14.589], [3.952, 9.093, 5.879], [10.149, 0.049, 9.813], [4.401, 7.62, 5.343], [2.312, 8.982, 5.92], [0.42, 6.954, 7.057], [3.166, 5.976, 12.72], [8.428, 6.353, 7.555], [4.221, 3.151, 9.731], [5.656, 6.439, 7.366], [1.041, 8.882, 11.423], [4.059, 3.789, 8.218], [2.961, 1.713, 12.021], [3.248, 2.006, 10.435], [7.146, 3.224, 9.466], [4.502, 2.638, 5.827], [7.608, 0.792, 7.758], [0.862, 3.185, 7.755], [8.03, 2.126, 8.63], [7.639, 7.595, 10.975], [0.175, 2.643, 15.507], [0.916, 5.028, 10.144], [9.959, 5.845, 7.796], [2.048, 3.235, 6.654], [8.959, 8.489, 10.774], [10.395, 0.1, 8.191], [7.052, 7.071, 9.559], [1.39, 3.783, 9.181], [3.802, 5.15, 6.022], [4.565, 6.922, 10.554], [4.511, 9.558, 9.896], [8.996, 0.065, 7.329], [0.395, 4.629, 11.623], [5.218, 2.272, 14.119], [0.916, 9.347, 7.93], [0.582, 3.704, 12.944], [5.706, 2.519, 9.744], [8.047, 6.371, 11.934], [6.688, 1.162, 6.442], [2.171, 6.008, 10.316], [2.917, 7.122, 7.538], [5.47, 0.831, 14.975], [3.387, 7.724, 21.049], [4.678, 0.902, 18.24], [9.042, 7.574, 20.914], [6.746, 0.291, 24.72], [3.428, 5.268, 17.964], [8.899, 10.206, 20.276], [8.676, 6.067, 23.08], [1.941, 8.332, 13.838], [1.246, 2.066, 17.778], [9.94, 4.027, 22.338], [1.475, 4.677, 17.251], [5.91, 8.161, 17.244], [8.798, 6.991, 15.307], [0.576, 8.6, 19.968], [2.761, 1.63, 19.171], [5.201, 6.889, 20.139], [0.23, 2.36, 21.448], [5.274, 5.867, 23.589], [10.295, 5.542, 19.5], [5.591, 2.357, 21.83], [9.257, 4.917, 17.117], [3.586, 9.458, 23.548], [5.676, 10.171, 19.98], [10.329, 5.967, 21.654], [7.613, 7.645, 22.374], [3.71, 10.433, 20.599], [2.296, 6.782, 18.588], [3.528, 5.74, 15.805], [6.658, 4.868, 24.563], [0.327, 6.638, 15.483], [0.378, 7.568, 22.844], [5.506, 9.91, 23.529], [2.427, 8.685, 19.263], [6.237, 8.524, 21.034], [7.42, 2.734, 22.63], [6.159, 6.126, 21.782], [7.161, 7.093, 19.032], [4.1, 2.553, 20.49], [1.998, 2.53, 22.464], [3.935, 5.226, 19.983], [2.75, 0.602, 22.292], [6.072, 7.938, 23.7], [6.672, 4.115, 19.167], [8.752, 8.552, 19.087], [7.057, 9.606, 18.534], [6.392, 0.323, 21.912], [4.632, 4.154, 22.566], [4.671, 8.569, 18.957], [3.52, 6.599, 24.092], [2.94, 4.164, 21.424], [2.487, 10.376, 18.106], [0.786, 10.499, 16.792], [8.555, 9.324, 22.991], [9.899, 0.859, 22.435], [9.577, 10.228, 17.806], [8.911, 2.454, 24.669], [2.452, 1.064, 15.705], [1.847, 5.693, 22.057], [4.466, 1.345, 23.116], [7.39, 5.41, 17.873], [9.067, 2.517, 17.428], [8.188, 0.983, 23.55], [1.425, 0.88, 20.554], [10.198, 9.368, 21.745], [8.312, 4.11, 23.765], [9.502, 2.516, 19.86], [1.571, 3.449, 19.977], [6.591, 1.598, 19.749], [2.47, 7.726, 22.847], [1.465, 9.657, 22.596], [5.769, 2.687, 18.072], [10.476, 3.661, 18.434], [5.466, 5.013, 15.107], [4.228, 3.227, 15.003], [1.378, 4.483, 14.19], [6.716, 2.94, 14.072], [6.865, 6.625, 16.14], [2.063, 3.049, 15.831], [3.768, 3.254, 17.782], [2.209, 6.418, 14.383], [8.429, 1.101, 18.76], [1.175, 8.554, 17.306], [8.804, 8.533, 14.115], [8.238, 0.694, 14.649], [8.788, 3.248, 15.417], [5.184, 6.214, 17.977], [6.398, 8.519, 11.544], [6.997, 1.336, 16.956], [4.166, 4.372, 10.803], [9.113, 7.522, 17.336], [3.969, 0.073, 16.484], [0.486, 6.632, 17.535], [4.292, 8.705, 16.326], [7.636, 4.576, 12.63], [0.105, 10.224, 14.984]]}, "structure_after_r2SCAN": {"cell_angstrom": [10.5, 10.5, 30.0], "elements": "Si O O Si Si Si Si O O Si Si O Si O O O O O O Si O O Si O O O O Si O Si O Si O O O O O O Si O O O Si O Si O Si Si O Si O Si Si O O Si O O O O O O O Si O Si O O O O O O O O O O Hf O O O O O O Hf Hf O Hf Hf Hf Hf O Hf O O Hf Hf Hf O O O O O O Hf Hf O O O O O O O Hf O O Hf O O O O O Hf O Hf O O O O O O O Hf O Hf O Hf Hf O O O Hf O Hf Hf Sc O O O O Zr O Zr Zr O O O Zr O O O O O Sc Zr O Zr O", "tags": "11100111110010101000110110011010100010101011100001110010100110110111010111121121121111111211121121112122112111212211122121112212122112112111221111111111111111111111111", "positions_angstrom": [[9.311, 10.171, 13.911], [6.506, 4.115, 16.46], [3.794, 8.76, 12.182], [3.596, 3.694, 6.671], [5.059, 10.08, 8.49], [6.928, 0.51, 15.49], [3.558, 5.858, 11.11], [5.917, 5.4, 13.177], [6.877, 9.467, 15.802], [2.262, 9.226, 12.432], [6.963, 6.134, 8.258], [6.933, 4.547, 8.548], [10.096, 9.62, 11.069], [4.485, 0.013, 5.28], [9.647, 10.502, 12.37], [4.47, 0.942, 7.794], [2.396, 0.327, 12.394], [0.477, 1.61, 7.938], [4.698, 9.013, 7.343], [1.615, 8.083, 7.129], [1.724, 2.673, 12.574], [10.239, 5.856, 9.387], [4.222, 6.594, 6.624], [9.514, 3.364, 13.256], [7.797, 3.634, 10.857], [10.227, 4.294, 7.28], [6.672, 10.283, 8.657], [4.866, 8.479, 11.03], [4.391, 2.016, 12.673], [5.058, 1.201, 6.277], [8.437, 5.231, 14.494], [3.952, 9.093, 5.879], [10.165, 0.097, 9.796], [4.401, 7.62, 5.343], [2.312, 8.982, 5.92], [0.42, 6.954, 7.057], [3.164, 6.034, 12.675], [8.428, 6.353, 7.555], [4.231, 3.178, 9.724], [5.656, 6.439, 7.366], [1.041, 8.909, 11.381], [4.059, 3.789, 8.218], [2.932, 1.77, 11.966], [3.211, 2.063, 10.387], [7.151, 3.224, 9.454], [4.502, 2.638, 5.827], [7.608, 0.792, 7.758], [0.862, 3.185, 7.755], [8.03, 2.126, 8.63], [7.651, 7.644, 10.946], [0.15, 2.745, 15.407], [0.931, 5.052, 10.106], [9.959, 5.845, 7.796], [2.048, 3.235, 6.654], [8.962, 8.542, 10.715], [10.395, 0.1, 8.191], [7.048, 7.077, 9.555], [1.39, 3.783, 9.181], [3.802, 5.15, 6.022], [4.564, 6.972, 10.536], [4.502, 9.593, 9.902], [8.996, 0.065, 7.329], [0.398, 4.676, 11.58], [5.199, 2.391, 14.01], [0.916, 9.347, 7.93], [0.559, 3.756, 12.895], [5.71, 2.535, 9.76], [8.101, 6.444, 11.914], [6.688, 1.162, 6.442], [2.19, 6.028, 10.264], [2.917, 7.122, 7.538], [5.439, 0.951, 14.857], [3.368, 7.877, 20.902], [4.65, 1.043, 18.073], [9.004, 7.738, 20.753], [6.711, 0.458, 24.559], [3.39, 5.408, 17.825], [8.861, 10.355, 20.125], [8.641, 6.234, 22.919], [1.923, 8.438, 13.802], [1.208, 2.193, 17.653], [9.905, 4.194, 22.178], [1.445, 4.813, 17.122], [5.866, 8.292, 17.085], [8.767, 7.098, 15.168], [0.559, 8.749, 19.819], [2.726, 1.774, 19.017], [5.174, 7.033, 19.979], [0.193, 2.532, 21.303], [5.239, 6.034, 23.429], [10.262, 5.699, 19.349], [5.553, 2.536, 21.669], [9.211, 5.037, 16.992], [3.552, 9.625, 23.387], [5.632, 10.326, 19.824], [10.289, 6.136, 21.507], [7.578, 7.812, 22.213], [3.664, 10.568, 20.429], [2.284, 6.937, 18.422], [3.503, 5.856, 15.689], [6.623, 5.035, 24.403], [0.28, 6.753, 15.372], [0.343, 7.735, 22.683], [5.471, 10.076, 23.369], [2.412, 8.827, 19.115], [6.211, 8.682, 20.868], [7.385, 2.9, 22.469], [6.121, 6.285, 21.62], [7.112, 7.241, 18.872], [4.046, 2.688, 20.353], [1.963, 2.697, 22.304], [3.897, 5.378, 19.839], [2.715, 0.769, 22.131], [6.037, 8.104, 23.539], [6.601, 4.27, 19.026], [8.693, 8.704, 18.926], [7.017, 9.764, 18.386], [6.356, 0.49, 21.752], [4.597, 4.321, 22.406], [4.637, 8.714, 18.8], [3.485, 6.765, 23.931], [2.895, 4.326, 21.272], [2.461, 10.51, 17.955], [0.743, 10.634, 16.671], [8.52, 9.491, 22.83], [9.864, 1.026, 22.274], [9.531, 10.371, 17.668], [8.876, 2.621, 24.508], [2.406, 1.196, 15.571], [1.812, 5.86, 21.896], [4.432, 1.511, 22.955], [7.342, 5.546, 17.729], [9.035, 2.646, 17.305], [8.153, 1.15, 23.39], [1.394, 1.05, 20.409], [10.167, 9.536, 21.586], [8.277, 4.277, 23.604], [9.473, 2.659, 19.715], [1.536, 3.611, 19.825], [6.546, 1.755, 19.595], [2.435, 7.893, 22.687], [1.43, 9.824, 22.435], [5.727, 2.833, 17.912], [10.445, 3.798, 18.291], [5.419, 5.175, 14.968], [4.215, 3.345, 14.895], [1.327, 4.582, 14.115], [6.7, 3.032, 13.944], [6.829, 6.748, 15.99], [2.037, 3.171, 15.71], [3.72, 3.393, 17.653], [2.164, 6.521, 14.297], [8.391, 1.246, 18.627], [1.124, 8.694, 17.168], [8.752, 8.648, 13.992], [8.207, 0.805, 14.518], [8.76, 3.351, 15.324], [5.145, 6.356, 17.823], [6.408, 8.555, 11.525], [6.977, 1.483, 16.803], [4.188, 4.41, 10.786], [9.065, 7.648, 17.193], [3.924, 0.198, 16.333], [0.445, 6.773, 17.419], [4.251, 8.828, 16.174], [7.65, 4.639, 12.553], [0.066, 10.327, 14.878]]}, "run_times": ["melt and quench of 2 cells with the learned potential PET-MAD, 64 runs (167 atoms): 2,352 to 5,204 s each on 4 vCPUs (AMD EPYC, Intel Xeon).", "r²SCAN relaxation, 128 runs (167 atoms): 99 to 1,208 s each on 16 vCPUs (AMD EPYC, Intel Xeon).", "HSE06 single point, 4 runs (167 atoms): 460 to 646 s each on 16 vCPUs (AMD EPYC)."]}